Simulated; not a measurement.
{"formula": "CaLaMg10", "space_group": "Pmmm", "property": "relaxed structure and formation energy", "method": {"name": "r²SCAN", "program": "dft", "known_error": "On alloys and other crystals with few anions or none in our tests, it missed measured formation enthalpies by 0.05 eV per atom and volumes by 1.5% on average. Its competing phases and elements may have used any of our builds. Put on one zero, their energies agreed within 0.13 meV per atom in nine of ten, but about one magnetic run in fifty ended in another state."}, "notes": ["A learned potential took the relaxation's first steps, and DFT finished it. No distortion of lower symmetry was looked for, except any that an order of spins or orbitals brings, so the crystal may be unstable against one.", "The hull is built from a list of measured and predicted phases of these elements, in the same method. Most of those were relaxed by a learned potential and then loosely by DFT, which in a few left the potential's cell as it was.", "The states at the Fermi level are averaged over about 0.1 eV.", "A label such as Mg1 counts that element's sites, in the structure's order.", "The formation energy is relative to fcc Ca, double hcp La and hcp Mg.", "Our list of phases has no other structure of this formula, so none was compared."], "values": {"formation_energy_eV_per_atom": -0.054, "energy_above_hull_meV_per_atom": 50, "cohesive_energy_eV_per_atom": 1.98, "band_gap_eV": 0.0, "states_at_fermi_level_per_eV_per_atom": 0.53, "unenhanced_sommerfeld_coefficient_mJ_per_K2_per_mol_of_atoms": 1.26, "density_g_per_cm3": 2.21, "volume_Å3_per_atom": 26.46, "magnetic_order": "none", "dimensions_of_bonding": 3, "is_polar": false, "nearest_neighbours_Å": {"Mg–Mg": 2.98, "Ca–Mg": 3.48, "La–Mg": 3.52}, "neighbours": {"Ca": "18 Mg (6 at 3.48 to 3.49 and 12 at 3.92 to 3.97 Å)", "La": "18 Mg at 3.52 to 3.92 Å", "Mg1": "8 Mg (4 at 3.01 and 4 at 3.07 Å) and 4 La at 3.92 Å [icosahedron]", "Mg2": "8 Mg (4 at 3.04 and 4 at 3.07 Å) and 4 Ca at 3.92 Å [distorted icosahedron]", "Mg3": "9 Mg (6 at 3.03 to 3.07 and 3 at 3.49 to 3.59 Å), 1 Ca at 3.48 Å and 2 La at 3.52 Å", "Mg4": "9 Mg (2 at 3.04, 4 at 3.05 and 3 at 3.49 Å), 2 Ca at 3.49 Å and 1 La at 3.53 Å", "Mg5": "8 Mg at 2.98 to 3.07 Å, 2 La at 3.89 Å and 2 Ca at 3.97 Å [distorted icosahedron]"}, "lowest_mixture_of_other_formulas": [{"formula": "La2Mg17", "space_group": "P6_3/mmc", "share_of_atoms": 0.72, "formation_energy_eV_per_atom": -0.093, "structure_is_from": "the Materials Project"}, {"formula": "CaMg2", "space_group": "P6_3/mmc", "share_of_atoms": 0.25, "formation_energy_eV_per_atom": -0.131, "structure_is_from": "the Materials Project"}, {"formula": "LaMg3", "space_group": "Fm-3m", "share_of_atoms": 0.03, "formation_energy_eV_per_atom": -0.152, "structure_is_from": "the Materials Project"}], "energy_above_that_mixture_meV_per_atom": 50}, "structure": {"cell": {"a": 4.972, "b": 6.05, "c": 10.554}, "sites": [["Ca", "1a", 0, 0, 0], ["La", "1g", 0, 0.5, 0.5], ["Mg", "1d", 0.5, 0, 0.5], ["Mg", "1f", 0.5, 0.5, 0], ["Mg", "2q", 0, 0, 0.33], ["Mg", "2r", 0, 0.5, 0.1654], ["Mg", "4v", 0.5, 0.2538, 0.2546]], "relaxed_in": "r²SCAN", "before_relaxation": {"source": "a calculated one from the Alexandria database", "space_group": "Pmmm", "cell": {"a": 4.999, "b": 6.033, "c": 10.556}, "sites": [["Ca", "1a", 0, 0, 0], ["La", "1g", 0, 0.5, 0.5], ["Mg", "1d", 0.5, 0, 0.5], ["Mg", "1f", 0.5, 0.5, 0], ["Mg", "2q", 0, 0, 0.3309], ["Mg", "2r", 0, 0.5, 0.1662], ["Mg", "4v", 0.5, 0.254, 0.2553]]}}, "notes_on_the_results": {"notes": ["No moments survive from a start with parallel spins."]}, "run_times": {"relaxation_and_ground_state": ["The learned potential PET-MAD, first guess at the structure, which DFT may not use (12 atoms): 9 s on 4 vCPUs (AMD EPYC).", "r²SCAN single point, 3 runs (12 atoms): from 16 s (108 k-points, light settings) to 30 s (108 k-points, spin-polarised, light settings) on 4 vCPUs (AMD EPYC), summing to 76 s.", "r²SCAN single point (12 atoms, 280 k-points): 8 s on 16 vCPUs (AMD EPYC).", "r²SCAN relaxation (12 atoms, 120 k-points, 5 steps): 11 s on 16 vCPUs (AMD EPYC).", "r²SCAN single point with band energies (12 atoms, 144 k-points, bands at 156 k-points): 11 s on 16 vCPUs (AMD EPYC).", "Together these used 14 vCPU-minutes."]}}